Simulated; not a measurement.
{"formula": "Mg3IrGa", "space_group": "Pmmn", "property": "Bader charges", "method": {"name": "r²SCAN, with Bader's analysis of the density", "program": "our DFT code", "known_error": "In our tests on over 100 crystals, our DFT code's and VASP's mean charges of an element differed by 0.01 e in the median, and by about 0.3 e at most, in perchlorates, where our DFT code's match a calculation with all the electrons."}, "notes": ["A Bader charge is not an oxidation state: in a salt it's usually smaller, and in an alloy it also counts how the atoms share the space.", "Our own script averages the atoms' charges, and gives any maximum of the density on a bond between two like atoms of a non-metal or metalloid to those atoms.", "Electrons between the atoms, as in an electride, count as an atom's unless the density has a maximum there.", "The values leave out spin–orbit coupling."], "values": {"mean_charges_e": {"Mg": 1.52, "Ir": -3.17, "Ga": -1.38}, "mean_basin_volumes_Å3": {"Mg": 6.9, "Ir": 39.9, "Ga": 31.8}}, "structure": {"origin_choice": 2, "cell": {"a": 4.48, "b": 7.923, "c": 5.209}, "sites": [["Mg", "2a", 0.25, 0.25, 0.2372], ["Mg", "4e", 0.25, 0.0592, 0.7047], ["Ir", "2b", 0.25, 0.75, 0.5083], ["Ga", "2b", 0.25, 0.75, 0.0335]], "relaxed_in": "r²SCAN", "starting_structure": "a calculated one from the Alexandria database"}, "ground_state": {"method": "r²SCAN", "program": "our DFT code", "energy_above_hull_meV_per_atom": 85, "magnetic_order": "none"}, "run_times": {"this_property": ["Our DFT code, r²SCAN single point with Bader charges (10 atoms, 490 k-points): 25 s on 4 vCPUs (AMD EPYC)."]}}